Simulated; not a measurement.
{"formula": "Ni14CuZn", "space_group": "Amm2", "property": "plasma frequency and Fermi velocity", "method": {"name": "r²SCAN", "program": "The DFT code and BoltzTraP2 26.3.1", "known_error": "In our tests on 28 metals, its plasma frequencies missed the measured ones by 13% in the median and were mostly too high, most of all in the magnets Fe and FeSn, at 1.7 and 2.6 times the measured."}, "notes": ["BoltzTraP2 interpolated the bands from 3645 irreducible k-points. The sums over the Fermi surface are at 300 K, without spin–orbit coupling. The plasma frequency is Drude's, unscreened. All electrons are taken to have one mean free path λ, which isn't calculated. Correlations that make electrons heavier are left out.", "These are the figures of the magnetic order that is given, and can change much with that order.", "The remaining notes are on the crystal's structure and ground state.", "r²SCAN can give a metal moments that are too large, or that the real one lacks, and can choose the wrong order."], "structure": {"cell": {"a": 8.105, "b": 4.933, "c": 8.565}, "sites": [["Ni", "2a", 0, 0, 0], ["Ni", "2a", 0, 0, 0.5001], ["Ni", "4c", 0.2489, 0, 0.1652], ["Ni", "4c", 0.2495, 0, 0.6656], ["Ni", "4d", 0, 0.2502, 0.2491], ["Ni", "4e", 0.5, 0.249, 0.5823], ["Ni", "8f", 0.2467, 0.2497, 0.9166], ["Cu", "2b", 0.5, 0, 0.8331], ["Zn", "2b", 0.5, 0, 0.3327]], "relaxed_in": "r²SCAN", "starting_structure": "a calculated one from the Alexandria database"}, "values": {"plasma_frequency_eV": 5.48, "rms_fermi_velocity_1e5_m_per_s": 3.49, "resistivity_times_mean_free_path_1e-16_ohm_m2": 7.79, "lowest_plasma_frequency_eV": 5.09, "highest_plasma_frequency_eV": 5.8, "resistivity_times_mean_free_path_along_best_axis_1e-16_ohm_m2": 6.53, "resistivity_times_mean_free_path_along_worst_axis_1e-16_ohm_m2": 9.24, "spin_polarisation_of_current_percent": 57}, "ground_state": {"method": "r²SCAN", "program": "dft", "energy_above_hull_meV_per_atom": 33, "magnetic_order": "ferromagnetic"}, "notes_on_the_results": {"notes": ["The plasma frequency is 5.80 eV along b, 5.52 along c and 5.09 along a, with a root mean square of 5.48.", "The resistivity times λ is 6.53 × 10⁻¹⁶ Ω m² along b, 8.08 along c and 9.24 along a, with a harmonic mean of 7.79.", "The mean plasma frequency is 4.85 eV for the majority spin and 2.55 eV for the minority spin, which add in squares. In these sums the two spins have 0.16 and 0.85 states per eV and atom, with root-mean-square velocities of 7.72 and 1.77 × 10⁵ m/s. With one relaxation time, the current's spin polarisation is 57%, in favour of the majority spin."]}, "run_times": {"this_property": ["r²SCAN single point with band energies, 33 runs (16 atoms, 1,296 k-points, spin-polarised): from 1.9 min (bands at 221 k-points) to 6.9 min (bands at 230 k-points) on 16 vCPUs, summing to 2.0 h.", "BoltzTraP2, band interpolation and Boltzmann transport, 4 runs (16 atoms): from 24 s (30 bands, 90 irreducible k-points) to 43 s (31 bands, 1,379 irreducible k-points) on 4 vCPUs (AMD EPYC), summing to 2.2 min.", "BoltzTraP2, band interpolation and Boltzmann transport (16 atoms, 32 bands, 3,645 irreducible k-points): 94 s on 32 vCPUs (AMD EPYC).", "Together these used 33 vCPU-hours."]}}